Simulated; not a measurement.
{"formula": "TaNbRu2", "space_group": "P4/mmm", "property": "relaxed structure and formation energy", "method": {"name": "r²SCAN", "program": "dft", "known_error": "On alloys and other crystals with few anions or none in our tests, it missed measured formation enthalpies by 0.05 eV per atom and volumes by 1.5% on average. Its competing phases and elements may have used any of our builds. Put on one zero, their energies agreed within 0.13 meV per atom in nine of ten, but about one magnetic run in fifty ended in another state."}, "notes": ["A learned potential took the relaxation's first steps, and DFT finished it. No distortion of lower symmetry was looked for, except any that an order of spins or orbitals brings, so the crystal may be unstable against one.", "The values with spin–orbit coupling rest on a further run, with no atom moved. All the others leave it out.", "The hull is built from a list of measured and predicted phases of these elements, in the same method. Most of those were relaxed by a learned potential and then loosely by DFT, which in a few left the potential's cell as it was.", "In our tests the cohesive energies of 22 transition metals missed by 0.4 eV per atom on average, and a compound carries its elements' errors in proportion.", "The states at the Fermi level are averaged over about 0.1 eV.", "The formation energy is relative to bcc Ta, bcc Nb and hcp Ru."], "values": {"formation_energy_eV_per_atom": -0.329, "energy_above_hull_meV_per_atom": 43, "cohesive_energy_eV_per_atom": 7.07, "band_gap_eV": 0.0, "states_at_fermi_level_per_eV_per_atom": 0.82, "unenhanced_sommerfeld_coefficient_mJ_per_K2_per_mol_of_atoms": 1.93, "density_g_per_cm3": 12.46, "volume_Å3_per_atom": 15.86, "magnetic_order": "none", "formation_energy_with_spin_orbit_eV_per_atom": -0.335, "band_gap_with_spin_orbit_eV": 0.0, "states_at_fermi_level_with_spin_orbit_per_eV_per_atom": 0.82, "dimensions_of_bonding": 3, "is_polar": false, "nearest_neighbours_Å": {"Ta–Ru": 2.67, "Nb–Ru": 2.84}, "neighbours": {"Ta": "8 Ru at 2.67 Å, 4 Ta at 3.05 Å and 2 Nb at 3.42 Å", "Nb": "8 Ru at 2.84 Å, 4 Nb at 3.05 Å and 2 Ta at 3.42 Å", "Ru": "4 Ta at 2.67 Å, 4 Nb at 2.84 Å and 5 Ru (4 at 3.05 and 1 at 3.14 Å)"}, "lowest_mixture_of_other_formulas": [{"formula": "TaNb5Ru6", "space_group": "Immm", "share_of_atoms": 0.6, "formation_energy_eV_per_atom": -0.335, "structure_is_by_analogy": true}, {"formula": "TaRu", "space_group": "P2/m", "share_of_atoms": 0.4, "formation_energy_eV_per_atom": -0.429, "structure_is_from": "our own calculations"}], "energy_above_that_mixture_meV_per_atom": 43}, "structure": {"cell": {"a": 3.046, "c": 6.836}, "sites": [["Ta", "1a", 0, 0, 0], ["Nb", "1b", 0, 0, 0.5], ["Ru", "2h", 0.5, 0.5, 0.2296]], "relaxed_in": "r²SCAN", "before_relaxation": {"source": "a calculated one from the Alexandria database", "space_group": "P4/mmm", "cell": {"a": 3.064, "c": 6.878}, "sites": [["Ta", "1a", 0, 0, 0], ["Nb", "1b", 0, 0, 0.5], ["Ru", "2h", 0.5, 0.5, 0.2303]]}}, "notes_on_the_results": {"notes": ["Another structure of this formula, one built by analogy with a form of TaNbTc₂, in space group Fm-3m, lies 56 meV per atom above the crystal.", "No lower state came from starting with parallel or opposed spins."]}, "run_times": {"relaxation_and_ground_state": ["The learned potential PET-MAD, first guess at the structure, which DFT may not use (4 atoms): 9 s on 4 vCPUs (Intel Xeon).", "r²SCAN single point, 16 runs: from 5 s (4 atoms, 486 k-points, light settings) to 28 s (8 atoms, 256 k-points, spin-polarised, light settings) on 4 vCPUs, summing to 3.0 min.", "r²SCAN relaxation (4 atoms, 576 k-points, 5 steps): 9 s on 4 vCPUs (AMD EPYC).", "r²SCAN relaxation (4 atoms, 3,388 k-points, 6 steps): 11 s on 16 vCPUs (AMD EPYC).", "r²SCAN single point with band energies (4 atoms, 648 k-points, bands at 306 k-points): 10 s on 4 vCPUs (AMD EPYC).", "r²SCAN single point with density of states (4 atoms, 2,250 k-points): 14 s on 4 vCPUs (AMD EPYC).", "r²SCAN+SOC single point with density of states (4 atoms, 2,250 k-points): 15 s on 16 vCPUs (AMD EPYC).", "Together these used 22 vCPU-minutes."]}}